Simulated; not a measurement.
{"formula": "Mg2Al3Sn", "space_group": "R-3m", "property": "electric field gradients and quadrupole couplings", "method": {"name": "r²SCAN", "program": "dft", "known_error": "In our tests on 74 crystals, 83 quadrupole couplings of various elements lay typically 10% from the measured ones, and within 25% four times in five, though small ones can be far off."}, "notes": ["The gradients are for atoms at rest. Vzz is the tensor's principal value of largest size. A coupling is the size of eQVzz/h, for the isotope's tabulated quadrupole moment Q (Stone, IAEA, INDC(NDS)-0833, 2021).", "Spin–orbit coupling is left out, which can move the gradients at and beside Sn. In our tests it moved some heavy elements' by next to nothing, and Bi's in Bi₂Se₃ by over half."], "caution": "Some of these results are doubtful; see the notes after them.", "structure": {"cell": {"a": 5.319, "c": 15.052}, "sites": [["Mg", "6c", 0, 0, 0.3919], ["Al", "9d", 0.5, 0, 0.5], ["Sn", "3a", 0, 0, 0]], "relaxed_in": "r²SCAN", "starting_structure": "a guess, made by putting other elements into a known structure and scaling its cell"}, "values": {"sites": {"Mg": {"Vzz_1e21_V_per_m2": 0.31, "asymmetry": 0.0, "isotope": "25Mg", "quadrupole_coupling_size_MHz": 1.48, "highest_NQR_line_MHz": 0.443}, "Al": {"Vzz_1e21_V_per_m2": 2.27, "asymmetry": 0.28, "Vzz_axis": "at 82° to its shortest bond (to Al)", "isotope": "27Al", "quadrupole_coupling_size_MHz": 8.06, "highest_NQR_line_MHz": 2.38}, "Sn": {"Vzz_1e21_V_per_m2": null}}}, "ground_state": {"method": "r²SCAN", "program": "dft", "energy_above_hull_meV_per_atom": 204, "magnetic_order": "none"}, "notes_on_the_results": {"notes": ["In 10²¹ V/m², Vzz comes out as +0.22 (asymmetry 0.00) at Sn. That isn't given as a value, since it changes much with the k-points.", "By Löwdin's projections, Al's p orbital along the axis of Vzz holds 0.76 electrons, and the two across it 0.86 each on average. These counts move charge from anions to cations, so they compare only between sites with like neighbours, and to about 0.03 electron. In our tests an imbalance of under 0.2 electron followed the gradient poorly.", "At Mg, a coarser mesh of k-points may change the gradient by up to a quarter, or by 0.04 × 10²¹ V/m² where it is small."]}, "run_times": {"this_property": ["r²SCAN single point with electric field gradients (6 atoms, 3,584 k-points): 8 s on 16 vCPUs (AMD EPYC).", "r²SCAN single point with electric field gradients (6 atoms, 12×12×12 k-mesh): 12 s on 4 vCPUs (AMD EPYC).", "r²SCAN single point (6 atoms, 800 k-points): 10 s on 4 vCPUs (AMD EPYC).", "Together these used 3.6 vCPU-minutes."]}}